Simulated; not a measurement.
{"formula": "MoPd5Pt2", "space_group": "Pbam", "property": "plasma frequency and Fermi velocity", "method": {"name": "r²SCAN", "program": "The DFT code and BoltzTraP2 26.3.1", "known_error": "In our tests on 28 metals, its plasma frequencies missed the measured ones by 13% in the median and were mostly too high, most of all in the magnets Fe and FeSn, at 1.7 and 2.6 times the measured."}, "notes": ["BoltzTraP2 interpolated the bands from 7128 irreducible k-points. The sums over the Fermi surface are at 300 K, without spin–orbit coupling. The plasma frequency is Drude's, unscreened. All electrons are taken to have one mean free path λ, which isn't calculated. Correlations that make electrons heavier are left out."], "values": {"plasma_frequency_eV": 3.44, "rms_fermi_velocity_1e5_m_per_s": 2.73, "resistivity_times_mean_free_path_1e-16_ohm_m2": 13.7, "lowest_plasma_frequency_eV": 2.82, "highest_plasma_frequency_eV": 4.07, "resistivity_times_mean_free_path_along_best_axis_1e-16_ohm_m2": 11.2, "resistivity_times_mean_free_path_along_worst_axis_1e-16_ohm_m2": 17.9}, "structure": {"cell": {"a": 5.558, "b": 11.063, "c": 3.891}, "sites": [["Mo", "2a", 0, 0, 0], ["Pd", "2c", 0, 0.5, 0], ["Pd", "4g", 0.003, 0.2451, 0], ["Pd", "4h", 0.2482, 0.6245, 0.5], ["Pt", "4h", 0.2412, 0.8807, 0.5]], "relaxed_in": "r²SCAN", "starting_structure": "a calculated one from the Alexandria database"}, "ground_state": {"method": "r²SCAN", "program": "dft", "energy_above_hull_meV_per_atom": 13, "magnetic_order": "none"}, "notes_on_the_results": {"notes": ["The plasma frequency is 4.07 eV along a, 3.31 along c and 2.82 along b, with a root mean square of 3.44. On their own k-mesh, these sums have 0.91 states per eV and atom at the Fermi level.", "The resistivity times λ is 11.2 × 10⁻¹⁶ Ω m² along a, 13.7 along c and 17.9 along b, with a harmonic mean of 13.7."]}, "run_times": {"this_property": ["r²SCAN single point with band energies, 28 runs (16 atoms, 180 k-points): from 12 s (bands at 64 k-points) to 91 s (bands at 527 k-points) on 16 vCPUs, summing to 18 min.", "BoltzTraP2, band interpolation and Boltzmann transport, 5 runs (16 atoms): from 4 s (17 bands, 64 irreducible k-points) to 53 s (17 bands, 2,634 irreducible k-points) on 4 vCPUs, summing to 74 s.", "BoltzTraP2, band interpolation and Boltzmann transport (16 atoms, 15 bands, 7,128 irreducible k-points): 2.9 min on 32 vCPUs (Intel Xeon).", "Together these used 6.3 vCPU-hours."]}}